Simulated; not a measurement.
{"formula": "Cs2NbIBr5", "space_group": "I4mm", "property": "magnetic ground state among collinear orders", "method": {"name": "r²SCAN+rVV10", "program": "dft", "known_error": "On insulators without a U in our tests, it told rightly whether a magnet has a net moment or is an antiferromagnet in 124 of 135, missed measured ordered moments by 0.4 μB on average, and gave an order to 9 of 22 that really have none. Its competing phases and elements may have used any of our builds. Put on one zero, their energies agreed within 0.13 meV per atom in nine of ten, but about one magnetic run in fifty ended in another state."}, "notes": ["The moments are spins alone, and a site's is that within a sphere whose radius is about 0.4 of its atom's shortest bond. That holds only a third to three quarters of a 4d or 5d ion's spin.", "The values with spin–orbit coupling rest on a further run, with no atom moved and the spins started along c. All the others leave it out.", "Without a U, the gap in r²SCAN+rVV10 of a compound with moments on an open d shell can be several times too narrow."], "caution": "Some of these results are doubtful; see the notes after them.", "values": {"magnetic_order": "ferromagnetic", "kind_of_order_is_decided_in_this_method": false, "net_moment_μB_per_formula_unit": 1.0, "magnetisation_T": 0.036, "site_moments_μB": {"Nb": 0.7}, "with_spin_orbit": {"sizes_of_spin_moments_μB": {"Nb": 0.69}, "net_spin_moment_μB_per_formula_unit": 1.0}, "without_it_on_the_same_k_points": {"sizes_of_spin_moments_μB": {"Nb": 0.7}, "net_spin_moment_μB_per_formula_unit": 1.0}, "list_of_orders_from_another_structure_or_filling": [{"order": "parallel spins", "energy_meV_per_magnetic_atom": 0}, {"order": "spins opposed in all of the Nb–Nb pairs at 7.64 Å, all at 7.67 Å and half at 7.70 Å", "energy_meV_per_magnetic_atom": 0.7}, {"order": "spins opposed in all of the Nb–Nb pairs at 7.64 Å, none at 7.67 Å and half at 7.70 Å", "energy_meV_per_magnetic_atom": 0.7}, {"order": "spins opposed in none of the Nb–Nb pairs at 7.64 Å, all at 7.67 Å and half at 7.70 Å", "energy_meV_per_magnetic_atom": 1.3}]}, "structure": {"cell": {"a": 7.657, "c": 10.942}, "sites": [["Cs", "4b", 0, 0.5, 0], ["Nb", "2a", 0, 0, 0.2487], ["I", "2a", 0, 0, 0.5062], ["Br", "2a", 0, 0, 0.0107], ["Br", "8c", 0.2379, 0.2379, 0.2509]], "relaxed_in": "r²SCAN+rVV10", "starting_structure": "a calculated one from the Alexandria database"}, "ground_state": {"method": "r²SCAN+rVV10", "program": "dft", "energy_above_hull_meV_per_atom": 5}, "notes_on_the_results": {"notes": ["By their coarse meshes of k-points, the list's energies can be several meV off.", "The runs in the list of orders had another structure, spin state or filling of the orbitals than the ground state, so their energies don't measure the coupling of its spins.", "The magnetic order is undecided, since the lowest states are too close to rank with confidence. One of them has opposed spins and no net moment, and the values are for another.", "This is the lowest state found from 12 collinear starts. The list's distances and energies, per Nb, are from rougher runs with fewer k-points, on one structure close to the final one. With the two compared states relaxed and with the full k-points, the best other state lies 0.7 meV per Nb higher. The list leaves out further states, from +2.7 up.", "Parallel spins gain 71 meV per Nb on leaving the crystal's symmetry, under which the electrons share a degenerate level's orbitals equally. That comes from filling some of those orbitals rather than others, together with the distortion, and mostly from the filling if the atoms hardly move.", "A distortion to a lower symmetry strains the crystal by up to 0.2% and shifts atoms by up to 0.01 Å, which is averaged out in the structure that is given."]}}